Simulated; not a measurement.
{"formula": "Nb4CTe5", "space_group": "C2/m", "property": "band gap", "method": {"name": "HSE06, without phonons or spin–orbit coupling, but for the values that name the coupling", "program": "dft", "known_error": "In our tests HSE06 closed several narrow gaps, of up to 0.3 eV, and an optical one of 0.75 eV. A zero can also be false where the real crystal has a lower symmetry."}, "notes": ["The calculation keeps the crystal's symmetry, so it could miss a gap that needs orbitals or charges to order, or atoms to pair."], "values": {"band_gap_eV": 0.0, "band_gap_with_spin_orbit_eV": 0.0}, "structure": {"cell": {"a": 17.036, "b": 3.593, "c": 7.749, "beta": 103.08}, "sites": [["Nb", "4i", 0.1273, 0, 0.0658], ["Nb", "4i", 0.4971, 0, 0.1833], ["C", "2a", 0, 0, 0], ["Te", "2c", 0, 0, 0.5], ["Te", "4i", 0.3296, 0, 0.1728], ["Te", "4i", 0.3405, 0, 0.654]], "relaxed_in": "r²SCAN", "starting_structure": "a calculated one from the Alexandria database"}, "ground_state": {"method": "r²SCAN", "program": "dft", "energy_above_hull_meV_per_atom": 37, "band_gap_eV": 0.0, "band_gap_with_spin_orbit_eV": 0.0, "magnetic_order": "none"}, "notes_on_the_results": {"notes": ["When HSE06 is made self-consistent with spin–orbit coupling, there is still no gap."]}, "run_times": {"this_property": ["HSE06 single point with band energies (10 atoms, 80 k-points, bands at 13 k-points): 44 s on 16 vCPUs (AMD EPYC).", "HSE06 single point (10 atoms, 80 k-points): 33 s on 16 vCPUs (AMD EPYC).", "r²SCAN+SOC single point with band energies (10 atoms, 135 k-points, with a search for the band edges over many further k-points): 38 s on 16 vCPUs (AMD EPYC).", "HSE06+SOC single point with band energies (10 atoms, 80 k-points, bands at 4 k-points): 3.9 min on 32 vCPUs (AMD EPYC).", "Together these used 2.6 vCPU-hours."]}}